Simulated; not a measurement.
{"material": "SrIn4", "space_group": "I4/mmm (139)", "method": "Plane-wave PAW DFT in our DFT code, on a perfect, fully ordered crystal, which may really be disordered, or stable only at another pressure or temperature. The main method, r²SCAN, relaxed it at 0 K within its space group, and searched its primitive cell for a lower electronic or magnetic state. Its Fermi surface is in r²SCAN, PBEsol, LAK (the meta-GGA of Lebeda, Aschebrock and Kümmel), HSE06 and r²SCAN with spin–orbit coupling, all from that structure and any moments, with no further search. Spin–orbit coupling is left out unless it's named. The interpolated bands were cut into sheets at a row of energies, for a thermal mean at 295 K, and Chambers's formula was summed over the electrons' semiclassical orbits on them, without magnetic breakdown. Except in any section on phonons, the scattering isn't calculated. Every state is assumed to have either the same mean free path λ or the same relaxation time, whose size then cancels from the weak-field Hall coefficient. In r²SCAN, PBEsol, LAK, HSE06 and r²SCAN with spin–orbit coupling the sheets are the program's coarser ones, since the run with the usual ones failed. The Hall tensors for assumed scattering in r²SCAN, PBEsol, LAK, HSE06 and r²SCAN with spin–orbit coupling, at 295 K, and any bands' parts of them, come instead from further runs, in which our own code summed the weak-field limit of Chambers's formula over the sheets' triangles, with no orbits. Those sheets were cut at the usual accuracy, though in PBEsol, LAK, HSE06 and r²SCAN with spin–orbit coupling without the program's optional refinement.", "definitions": "The Hall tensor R is that of E = (R B) × J, and is negative for electrons. Its mean is a third of its trace. The Hall density is 1/|eR|, from that mean, and counts the carriers only for a single round pocket. ρλ is the resistivity times an equal path, and its mean is that of the mean conductivity. The Hall mobility is the size of the mean R over the mean resistivity, so in an anisotropic metal it mixes directions. It's left out where the anisotropy is extreme, or puts it above the mobility for every choice of axes. The ballistic conductance is per area of the named plane. x lies along a, y in the plane of a and b, and z at right angles to both.", "tests": "Our tests, as shares of a Hall tensor's largest component (or of 0.5e-10 m³/C, if that is more), for assumed scattering: in the main method, finer meshes and sheets moved about 4,000 metals' tensors at 0 K by a median 0.3%, about one in 100 by over 10%, and the worst by 56%. Our own sum over the triangles stands in for the orbits where the usual sheets failed, where ρλ differs over tenfold between directions, or where the tensors at 0 and 295 K lie very far apart. In PBEsol, VASP with BoltzTraP2 repeated 131 cells of up to 8 atoms within a median 2.5% for equal paths and 5% for equal times, though a tenth were over about 20% off, and the worst 73%. The finer settings moved the mean transverse magnetoresistance at 100 T nm by a median 0.3% of itself and up to 20%, where it's over 0.001%. HSE06's k-mesh is twice as coarse as the others', and neither it nor the phonons' meshes were tested.", "lab_check": "Our Hall coefficients missed their lab check, which was fixed beforehand for equal paths. In 15 nonmagnetic compounds at room temperature, two of them silicides and none an aluminide, the main method's differed from the measured ones by a median 59%, with one sign wrong, and 5 of 14 elements' signs were wrong too. For equal times the compounds' differed by 57%, with no sign wrong. With the phonons' own scattering they differed by 39%, with no sign wrong, in the 14 that gave a value. Most of the measurements are of films or were read off figures, and three doubtful ones were left out. Other studies of three of our worst misses, which we looked for only afterwards, differ from those used by up to tenfold and lie nearer to ours, so these figures may overstate our errors up to twofold.", "series": ["The In–Sr system: Hall coefficients", "Crystals in I4/mmm with 2+2 In and 1 X in the primitive cell: Hall coefficients"], "doubts": ["Some of these results are doubtful; see the notes after them."], "with_the_phonons'_scattering": "Its phonons weren't calculated, so its stability is unchecked too.", "Hall_coefficient_at_295_K_for_assumed_scattering_1e-10_m3_C": {"r²SCAN": {"equal_mean_free_paths": {"field along a": 5.9, "field along c": 13.8, "mean": 8.52}, "equal_relaxation_times": {"field along a": 1.94, "field along c": 8.92, "mean": 4.26}}, "PBEsol": {"equal_mean_free_paths": {"field along a": -2.29, "field along c": 10.3, "mean": 1.92}, "equal_relaxation_times": {"field along a": -1.46, "field along c": 7.91, "mean": 1.66}}, "LAK": {"equal_mean_free_paths": {"field along a": 7.28, "field along c": 13.1, "mean": 9.22}, "equal_relaxation_times": {"field along a": 2.67, "field along c": 8.09, "mean": 4.48}}, "HSE06": {"equal_mean_free_paths": {"field along a": 4.19, "field along c": 13.2, "mean": 7.21}, "equal_relaxation_times": {"field along a": 1.73, "field along c": 8.49, "mean": 3.98}}, "r²SCAN with spin–orbit coupling": {"equal_mean_free_paths": {"field along a": 7.62, "field along c": 16.7, "mean": 10.7}, "equal_relaxation_times": {"field along a": 2.85, "field along c": 9.59, "mean": 5.1}}}, "its_mean_for_equal_paths": {"sign": "All 5 methods with a value have it positive, though they share that assumption.", "range_across_methods_1e-10_m3_C": 8.78, "as_percent_of_their_mean_size": 120.0}, "from_that_mean": {"r²SCAN": {"sign": "as of holes", "Hall_density_1e22_per_cm3": 0.732, "Hall_density_per_atom": 0.214, "Hall_mobility_for_each_nm_of_path_cm2_V_s": 2.95}, "PBEsol": {"sign": "as of holes", "Hall_density_1e22_per_cm3": 3.25, "Hall_density_per_atom": 0.95, "Hall_mobility_for_each_nm_of_path_cm2_V_s": 0.708}, "LAK": {"sign": "as of holes", "Hall_density_1e22_per_cm3": 0.677, "Hall_density_per_atom": 0.198, "Hall_mobility_for_each_nm_of_path_cm2_V_s": 3.26}, "HSE06": {"sign": "as of holes", "Hall_density_1e22_per_cm3": 0.866, "Hall_density_per_atom": 0.253, "Hall_mobility_for_each_nm_of_path_cm2_V_s": 2.52}, "r²SCAN with spin–orbit coupling": {"sign": "as of holes", "Hall_density_1e22_per_cm3": 0.586, "Hall_density_per_atom": 0.171, "Hall_mobility_for_each_nm_of_path_cm2_V_s": 3.53}}, "by_band_in_r²SCAN_for_equal_paths": {"about": "The bands near the Fermi level, upwards in energy, but for those with next to no part. Two that a screw axis sticks together on a face of the zone count as one.", "bands": [{"percent_of_the_conductivity": 0.0, "part_of_the_mean_Hall_coefficient_1e-10_m3_C": 0.084}, {"percent_of_the_conductivity": 50.3, "part_of_the_mean_Hall_coefficient_1e-10_m3_C": 23.2}, {"percent_of_the_conductivity": 49.7, "part_of_the_mean_Hall_coefficient_1e-10_m3_C": -14.7}]}, "magnetoresistance": {"about": "The rise of the resistivity in a field, in % and to no finer than 0.001, for equal paths. It depends only on the field times the path. A mean is over fields and currents along x, y and z. These values have no lab check.", "transverse_mean": {"r²SCAN": {"100 T nm": 6.1, "1000 T nm": 94.0}, "PBEsol": {"100 T nm": 6.2, "1000 T nm": 100.0}, "LAK": {"100 T nm": 5.4, "1000 T nm": 90.0}, "HSE06": {"100 T nm": 6.0, "1000 T nm": 93.0}, "r²SCAN with spin–orbit coupling": {"100 T nm": 5.6, "1000 T nm": 93.0}}, "longitudinal_mean": {"r²SCAN": {"100 T nm": 3.3, "1000 T nm": 37.0}, "PBEsol": {"100 T nm": 3.1, "1000 T nm": 34.0}, "LAK": {"100 T nm": 3.2, "1000 T nm": 38.0}, "HSE06": {"100 T nm": 3.2, "1000 T nm": 36.0}, "r²SCAN with spin–orbit coupling": {"100 T nm": 2.9, "1000 T nm": 36.0}}, "in_r²SCAN_at_100_T_nm": {"field along x": {"current along x": 3.7, "current along y": 5.6, "current along z": 6.0}, "field along y": {"current along x": 5.6, "current along y": 3.7, "current along z": 6.0}, "field along z": {"current along x": 6.5, "current along y": 6.5, "current along z": 2.5}}}, "Fermi_surface": {"r²SCAN": {"rho_lambda_1e-16_ohm_m2": {"along a": 22.6, "along c": 64.8, "mean": 28.9}, "mean_speed_1e5_m_s": 10.3, "ballistic_conductance_1e15_S_m2": {"(001)": 0.151, "(100)": 0.31, "(110)": 0.297, "(101)": 0.292, "(111)": 0.289}}, "PBEsol": {"rho_lambda_1e-16_ohm_m2": {"along a": 22.0, "along c": 50.4, "mean": 27.1}, "mean_speed_1e5_m_s": 9.52, "ballistic_conductance_1e15_S_m2": {"(001)": 0.179, "(100)": 0.321, "(110)": 0.312, "(101)": 0.306, "(111)": 0.303}}, "LAK": {"rho_lambda_1e-16_ohm_m2": {"along a": 21.8, "along c": 69.2, "mean": 28.3}, "mean_speed_1e5_m_s": 10.6, "ballistic_conductance_1e15_S_m2": {"(001)": 0.147, "(100)": 0.321, "(110)": 0.306, "(101)": 0.301, "(111)": 0.296}}, "HSE06": {"rho_lambda_1e-16_ohm_m2": {"along a": 22.3, "along c": 66.8, "mean": 28.6}, "mean_speed_1e5_m_s": 11.2, "ballistic_conductance_1e15_S_m2": {"(001)": 0.149, "(100)": 0.313, "(110)": 0.303, "(101)": 0.295, "(111)": 0.294}}, "r²SCAN with spin–orbit coupling": {"rho_lambda_1e-16_ohm_m2": {"along a": 23.7, "along c": 66.3, "mean": 30.2}, "mean_speed_1e5_m_s": 9.92, "ballistic_conductance_1e15_S_m2": {"(001)": 0.146, "(100)": 0.296, "(110)": 0.284, "(101)": 0.28, "(111)": 0.276}}}, "at_0_K": {"Hall_coefficient_1e-10_m3_C": {"r²SCAN": {"equal_mean_free_paths": {"field along a": 10.9, "field along c": 16.5, "mean": 12.8}, "equal_relaxation_times": {"field along a": 3.76, "field along c": 10.1, "mean": 5.89}}}, "largest_change_of_a_component_with_finer_meshes_and_sheets_in_r²SCAN": {"equal_mean_free_paths": {"1e-10_m3_C": 0.029, "percent_of_the_largest_component": 0.2}, "equal_relaxation_times": {"1e-10_m3_C": 0.008, "percent_of_the_largest_component": 0.1}}}, "copper_calculated_likewise": {"Hall_coefficient_at_295_K_1e-10_m3_C": {"with_the_phonons'_scattering": {"r²SCAN": -0.399, "PBEsol": -0.389, "RPBE": -0.477}, "equal_mean_free_paths": {"r²SCAN": -0.357, "PBEsol": -0.358, "LAK": -0.35, "HSE06": -0.375}, "equal_relaxation_times": {"r²SCAN": -0.452, "PBEsol": -0.453, "LAK": -0.444, "HSE06": -0.472}}, "transverse_magnetoresistance_at_100_T_nm_percent": {"r²SCAN": 0.027, "PBEsol": 0.027, "LAK": 0.027, "HSE06": 0.028}}, "structure_in_r²SCAN": {"conventional_cell": {"lengths_A": [4.9118, 4.9118, 12.1144], "angles_deg": [90.0, 90.0, 90.0]}, "primitive_vectors_A": [[-2.4559, 2.4559, 6.0572], [2.4559, -2.4559, 6.0572], [2.4559, 2.4559, -6.0572]], "fractional_sites": [["Sr", 0.0, 0.0, 0.0], ["In", 0.75, 0.25, 0.5], ["In", 0.25, 0.75, 0.5], ["In", 0.3852, 0.3852, 0.0], ["In", 0.6148, 0.6148, 0.0]]}, "notes_on_the_results": {"doubts": ["In r²SCAN its bands' parts of the mean Hall coefficient for equal paths nearly cancel, so unequal scattering could change even its sign.", "In r²SCAN its ρλ differs 2.9-fold between directions, so a polycrystal's Hall coefficient can lie far from this mean."]}, "run_times": ["r²SCAN relaxation of the crystal, with a search for lower electronic states, in our DFT code (5 atoms): 198 s on 32 vCPUs (AMD EPYC).", "r²SCAN Fermi sheets at 295 K, with their orbits in a magnetic field, in our DFT code, in which at least one calculation stopped for want of memory: 21 s on 16 vCPUs (AMD EPYC).", "r²SCAN Fermi sheets at 295 K, with their orbits in a magnetic field, in our DFT code (5 atoms): 197 s on 16 vCPUs (AMD EPYC 9755).", "r²SCAN Fermi sheets at 0 K, with their orbits in a magnetic field, in our DFT code, 2 runs (5 atoms): 114 to 144 s each on 16 vCPUs (AMD EPYC, Intel Xeon).", "PBEsol Fermi sheets at 295 K, with their orbits in a magnetic field, in our DFT code, in which at least one calculation stopped for want of memory: 67 s on 16 vCPUs (Intel Xeon).", "PBEsol Fermi sheets at 295 K, with their orbits in a magnetic field, in our DFT code (5 atoms): 146 s on 16 vCPUs (Intel Xeon).", "LAK Fermi sheets at 295 K, with their orbits in a magnetic field, in our DFT code, in which at least one calculation stopped for want of memory: 40 s on 16 vCPUs (AMD EPYC).", "LAK Fermi sheets at 295 K, with their orbits in a magnetic field, in our DFT code (5 atoms): 102 s on 16 vCPUs (Intel Xeon).", "HSE06 Fermi sheets at 295 K, with their orbits in a magnetic field, in our DFT code, in which at least one calculation stopped for want of memory: 68 s on 16 vCPUs (Intel Xeon).", "HSE06 Fermi sheets at 295 K, with their orbits in a magnetic field, in our DFT code (5 atoms): 162 s on 16 vCPUs (Intel Xeon).", "r²SCAN with spin–orbit coupling Fermi sheets at 295 K, with their orbits in a magnetic field, in our DFT code, in which at least one calculation stopped for want of memory: 59 s on 16 vCPUs (AMD EPYC).", "r²SCAN with spin–orbit coupling Fermi sheets at 295 K, with their orbits in a magnetic field, in our DFT code (5 atoms): 153 s on 16 vCPUs (Intel Xeon).", "r²SCAN Fermi sheets at 295 K, for the sum over their triangles, in our DFT code (5 atoms): 451 s on 16 vCPUs (AMD EPYC).", "PBEsol Fermi sheets at 295 K, for the sum over their triangles, in our DFT code (5 atoms): 46 s on 16 vCPUs (AMD EPYC).", "LAK Fermi sheets at 295 K, for the sum over their triangles, in our DFT code (5 atoms): 150 s on 16 vCPUs (Intel Xeon).", "HSE06 Fermi sheets at 295 K, for the sum over their triangles, in our DFT code (5 atoms): 78 s on 16 vCPUs (Intel Xeon).", "r²SCAN with spin–orbit coupling Fermi sheets at 295 K, for the sum over their triangles, in our DFT code (5 atoms): 169 s on 16 vCPUs (Intel Xeon)."]}